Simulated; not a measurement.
{"formula": "Fr3Ca2Cl7", "space_group": "I4/mmm", "property": "band gap", "method": {"name": "HSE06, without phonons or spin–orbit coupling, but for the values that name the coupling", "program": "our DFT code"}, "notes": ["The change that spin–orbit coupling makes to the gap is from HSE06 made self-consistent with it.", "Coordinates of k are in the reciprocal axes of the conventional cell.", "The remaining notes are on the crystal's structure and ground state.", "Nearly all the compounds of Fr from which the hull is built are copies of like elements' compounds, so a missing competing phase is likelier than usual."], "values": {"band_gap_eV": 6.29, "gap_type": "indirect", "valence_top_at": "zone-boundary point k = (0.5, 0.5, 0)", "conduction_bottom_at": "Γ", "least_direct_gap_eV": 6.39, "least_direct_gap_at": "Γ", "band_gap_with_spin_orbit_eV": 6.25, "gap_type_with_spin_orbit": "indirect, but nearly direct", "least_direct_gap_with_spin_orbit_eV": 6.28}, "structure": {"cell": {"a": 5.375, "c": 28.159}, "sites": [["Fr", "2a", 0, 0, 0], ["Fr", "4e", 0, 0, 0.1833], ["Ca", "4e", 0, 0, 0.4033], ["Cl", "2b", 0, 0, 0.5], ["Cl", "4e", 0, 0, 0.3075], ["Cl", "8g", 0, 0.5, 0.0942]], "relaxed_in": "r²SCAN+rVV10", "starting_structure": "a guess, made by putting other elements into another crystal's structure, with its cell estimated from like compounds, by learned potentials and a fit to DFT's volumes"}, "ground_state": {"method": "r²SCAN+rVV10", "program": "our DFT code", "energy_above_hull_meV_per_atom": 3, "band_gap_eV": 5.53, "band_gap_with_spin_orbit_eV": 5.52, "magnetic_order": "none"}, "repeats": [{"of": "relaxation and ground state", "report": ["VASP relaxed Fr₃Ca₂Cl₇ again in r²SCAN+rVV10, from our DFT code's structure but with its own starting spins, with VASP's own PAW files and energies of the elements. Our DFT code's values are in brackets.", "It has space group I4/mmm, with a = 5.373 Å (5.375 Å), c = 28.164 Å (28.159 Å), and no atom shifted by more than 0.003 Å within the cell.", "Formation energy: −2.594 eV per atom (−2.602).", "Volume: 33.88 Å³ per atom (33.89).", "Gap in HSE06: 6.29 eV (6.29).", "Gap in r²SCAN+rVV10: 5.53 eV (5.53).", "For the gap, VASP ran HSE06 on a coarse k-mesh. Its gap is corrected by the change in our DFT code's from that mesh to the ground state's, which is under 0.01 eV."], "run_times": {"this_calculation": ["The learned potential PET-OMat, finite-difference Hessian to precondition DFT's relaxation (12 atoms): 7 s on 4 vCPUs (AMD EPYC).", "Our DFT code, HSE06 single point with band energies (12 atoms, 9 k-points, bands at 2 k-points): 16 s on 16 vCPUs (Intel Xeon)."]}}], "notes_on_the_results": {"on_the_method": {"known_error": "In our tests on 19 halides to which it gave over 6 eV, HSE06 was 2 eV narrower than the measured gap on average."}}, "run_times": {"this_property": ["Our DFT code, HSE06 single point with band energies (12 atoms, 25 k-points, bands at 6 k-points): 17 s on 32 vCPUs (Intel Xeon).", "Our DFT code, HSE06 single point with band energies (12 atoms, 9 k-points, bands at 2 k-points): 16 s on 16 vCPUs (Intel Xeon).", "Our DFT code, HSE06+SOC single point with band energies (12 atoms, 9 k-points, bands at 2 k-points): 8.8 min on 32 vCPUs (Intel Xeon).", "Together these used 4.9 vCPU-hours."]}}